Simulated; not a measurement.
{"material": "amorphous Si₇₀Sr₃₀ oxynitride with 18% N", "nominal_atomic_percent": {"N": 10.97, "O": 49.96, "Si": 27.35, "Sr": 11.72}, "how_its_cells_were_made": "The learned potential PET-MAD-S 1.6 cooled 6 melts of about 98 atoms (starting temperature 4100 to 4200 K) at 89 to 93 K/ps, with its pressure corrected to DFT's, to 45% of their starting temperature, and then to 300 K in a few ps. VASP, in r²SCAN+rVV10 without spin, then relaxed each glass's atoms and volume at 0 K. Springs kept the hot anions from pairing. So fast a quench leaves more disorder than a real glass has, and the composition may really crystallise or unmix.", "cell": "Number 3 of 6. One cell's values scatter about the glass's.", "atoms_in_the_cell": {"N": 10, "O": 48, "Si": 26, "Sr": 11}, "structure": {"method": "A learned potential's quench, last relaxed in r²SCAN+rVV10 by our DFT code.", "cubic_cell_side_angstrom": 10.938, "positions_angstrom": {"N": [[2.94, 2.13, 8.47], [0.63, 0.19, 9.0], [1.2, 7.34, 7.03], [7.84, 0.91, 7.03], [3.49, 4.46, 10.19], [1.85, 6.61, 9.75], [0.34, 8.56, 9.95], [0.65, 4.58, 6.58], [6.03, 0.48, 3.01], [10.2, 6.37, 8.31]], "O": [[0.84, 2.68, 4.67], [4.77, 3.05, 3.08], [6.92, 3.33, 9.81], [5.05, 1.78, 6.5], [3.68, 6.36, 7.92], [7.27, 3.62, 7.18], [7.12, 6.5, 0.25], [0.68, 2.01, 7.09], [4.69, 6.85, 10.27], [3.85, 6.21, 2.72], [2.11, 2.34, 0.11], [9.84, 3.35, 3.24], [6.15, 10.61, 5.67], [10.14, 0.78, 4.34], [9.62, 3.37, 0.75], [5.06, 10.32, 7.75], [1.98, 4.77, 4.03], [7.45, 4.13, 2.34], [6.79, 8.24, 9.08], [6.32, 1.33, 0.51], [9.56, 3.16, 8.1], [7.21, 6.24, 5.49], [3.07, 3.35, 6.0], [4.86, 3.93, 7.87], [7.89, 10.1, 1.48], [1.88, 10.56, 0.34], [6.58, 5.65, 8.77], [9.09, 2.89, 5.58], [4.0, 0.62, 4.26], [9.9, 6.38, 5.47], [2.49, 0.05, 6.95], [10.83, 9.13, 2.3], [2.49, 9.52, 3.06], [2.86, 9.49, 9.1], [5.99, 1.27, 8.78], [8.33, 1.59, 2.16], [1.43, 7.2, 3.59], [5.21, 8.94, 3.98], [1.98, 7.87, 1.19], [0.92, 3.69, 9.22], [8.48, 7.88, 3.82], [8.42, 0.89, 9.98], [1.12, 1.37, 2.19], [8.4, 8.49, 6.32], [10.76, 6.3, 0.72], [3.75, 0.98, 1.65], [3.32, 6.48, 5.36], [3.53, 8.63, 6.67]], "Si": [[4.61, 1.49, 2.95], [7.12, 0.55, 1.72], [1.34, 8.53, 2.6], [10.84, 6.15, 6.75], [2.24, 1.04, 1.1], [10.18, 2.35, 4.49], [2.73, 6.24, 3.85], [0.96, 7.26, 0.11], [8.45, 2.45, 7.04], [1.43, 9.93, 9.81], [2.47, 3.23, 9.72], [1.67, 3.89, 5.38], [7.0, 1.61, 9.97], [6.1, 0.65, 7.17], [6.33, 6.93, 9.84], [5.29, 10.48, 4.3], [8.49, 7.21, 5.27], [6.35, 4.08, 8.44], [3.97, 2.73, 7.23], [3.52, 9.92, 7.67], [8.7, 3.2, 2.05], [3.42, 6.01, 9.53], [1.63, 1.05, 7.99], [0.2, 3.43, 7.78], [0.64, 7.28, 8.69], [2.85, 7.15, 6.75]], "Sr": [[0.84, 4.0, 1.76], [8.36, 10.21, 4.51], [10.13, 0.39, 0.83], [4.36, 8.51, 1.8], [1.58, 0.23, 4.46], [8.84, 7.8, 1.59], [5.29, 4.63, 1.2], [8.83, 9.8, 8.45], [5.99, 8.0, 6.64], [6.56, 4.11, 4.69], [9.06, 5.0, 10.04]]}}, "density": {"method": "The volume that VASP's r²SCAN+rVV10 gave after the learned potential's quench.", "known_error": "It was 4% from the measured density (root mean square) in 45 oxide glasses and dense films.", "g_per_cm3": 3.3}, "thermal_conductivity": {"method": "Calculated by the harmonic theory of Allen and Feldman, in r²SCAN+rVV10 without spin, by our plane-wave PAW DFT code. That relaxed the cell's atoms again at its volume, to 0.003 eV/Å, and found its force constants by perturbation theory, at 500 eV and Γ. They were interpolated to 4×4×4 wavevectors, with the long-ranged forces of the Born charges. A mode's diffusivity sums its couplings to the others by the heat flux, and we gave that sum's delta function a Gaussian's standard deviation of 1.5 meV, which is four spacings of the lower half of the modes. The modes have Bose–Einstein statistics, and the structure is frozen at every temperature. Anharmonicity, the long free paths of sound waves, any electrons' heat and a film's interfaces are left out.", "known_error": "It usually reads low, and it failed its check on films. For about 55 bulk oxide glasses at room temperature, it gave a median 0.8 of the measured value, and 0.65 to 1.1 for eight in ten. About a quarter of those were measured as diffusivities, which we multiplied by our own heat capacities. For 19 oxide and nitride films the median was 0.8 too, but that range was 0.5 to 1.6, and it predicted the changes between one laboratory's films no better than assuming none. In–Zn and In–Ga–Zn oxides read 0.45 to 0.75, and no oxide of Hf or Zr could be checked. Other temperatures are nearly unchecked, and the cold values can be much lower still, as Si₃N₄'s was at 100 K.", "at_300_k_w_per_m_k": 0.692, "along_x_y_and_z_at_300_k_w_per_m_k": [0.692, 0.643, 0.74], "by_temperature_w_per_m_k": {"100 K": 0.357, "150 K": 0.484, "200 K": 0.574, "250 K": 0.641, "300 K": 0.692, "400 K": 0.762, "500 K": 0.807, "600 K": 0.836}}, "dielectric_response": {"method": "Perturbation theory in r²SCAN+rVV10 by our DFT code, on a shifted 2×2×2 mesh, with the ions' part from the harmonic modes at Γ. One soft mode can dominate that part in a cell.", "known_error": "These weren't themselves checked against measurements. In 356 oxide cells both constants were a median 2% above those of a method in VASP, whose static constant erred by about 25% against measured oxides. That one was 1.6 to 1.8 times too high for five of nine films with much La or Zr, and only 0.4 to 0.6 of the four highest measured constants, those of Nb₂O₅, SrTa₂O₆, LaLuO₃ and a bismuth borate.", "electronic_dielectric_constant": 2.8, "static_dielectric_constant": 8.87, "mean_born_charges_e": {"N": -2.07, "O": -1.81, "Si": 3.09, "Sr": 2.49}}, "run_times": ["r²SCAN+rVV10 relaxation, perturbation theory with a field and Allen–Feldman sums in our DFT code (95 atoms): 409 s on 16 vCPUs (AMD EPYC)."]}